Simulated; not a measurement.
{"property": "formation energy and charge levels of a defect in a 2D semiconductor or insulator", "host": "monolayer WSe₂ (2H)", "formula": "WSe2", "defect": "an adatom of Re", "symbol": "Re_ad", "series": ["Adatoms on monolayer WSe₂, with what is put in changing", "Monolayers with Re as an adatom, with the host changing"], "method": "Plane-wave PAW DFT in our DFT code, on a free-standing monolayer that repeats only in its plane, with no symmetry and no vibrations. r²SCAN+rVV10 made 151 rough relaxations in a cell of 48 sites at one k-point, from different sites, remade bonds, random moves and net spins, and from the lowest neutral shapes among 120 relaxations in the learned potential PET-MAD and in another. r²SCAN+rVV10 relaxed the lowest few at each charge in the main cell of 108 sites at Γ, and HSE06, which has no dispersion here, relaxed the lowest few of those, and each charge's shape at the next. r²SCAN+rVV10 also tried HSE06's lowest. rev-vdW-DF2 relaxed only r²SCAN+rVV10's lowest, or failing that HSE06's. Each of these three functionals has its own lattice, which is held. Forces were brought under 0.025 eV/Å. The charges from −2 to +2 were tried. The screened hybrid is a single point on HSE06's structure. It is r²SCAN with a share of exact exchange that follows the sheet's calculated screening, from 6% at short range to 100% at long range. Spin–orbit coupling is only in the values that name it, which are single points with any moment along the normal. Each listed charge's lowest state in the main cell was tested by our DFT code's search for lower electronic states. A charged cell is corrected to a lone defect by our own form of the dielectric-slab correction (after Komsa and others, Phys. Rev. X 4, 031044), with r²SCAN+rVV10's static polarisabilities and the far atoms' potentials.", "lab_check_and_known_error": "This kind missed its lab check for levels, sites and ionisation energies, and passed it for the type of doping. The levels were measured by tunnelling in Mo and W dichalcogenides on substrates, while these sheets are free, and are themselves uncertain by 0.1 to 0.35 eV. With spin–orbit shifts added, HSE06's one-electron levels missed 21 measured depths by 0.30 eV on average (14% of the gap, against a mark of 10%), mostly by being shallower, and ordered 87% of clearly different pairs rightly. Its charge transition levels missed 12 by 0.29 eV (15%), the screened hybrid's by 0.27 (14%), and both ordered only 55% rightly. HSE06 had the measured type of doping in 24 of 26 cases, and the site, shape or spin in 10 of 14, some of them measured on thicker crystals, and two hosts' ionisation energies missed by 3% on average. Before doubtful measurements were set aside those were 25 of 29, 10 of 15 and, for three hosts, 6%. No formation energy was checked against a measurement. In r²SCAN+rVV10, and mostly in Mo and W dichalcogenides, a cell about twice as large moved formation energies and levels by 0.02 eV on average (under 1% of the mean energy or gap), though a shallow carrier's can move by 0.2. In that functional VASP repeated 49 formation energies to 0.02 eV on average (0.7% of their mean size), and 99 levels to under 0.01 eV (0.3% of the gap). In 59 cases from across this kind, a search with three times the starts found an HSE06 state that was over 0.1 eV lower (4% of a typical gap) at 10 of 195 charges, by up to 0.85 eV, though at none in a Mo or W dichalcogenide.", "definitions": "A defect counts as named while its guests stay near their sites and no other atom leaves its own by most of a bond. Other defects of the same atoms, such as swaps, weren't searched in full. Charge transition levels are thermodynamic, between the lowest shapes and spins found at each charge, and include the weakly screened energy of charging a sheet in vacuum. Of the band gaps, only the screened hybrid's and G₀W₀'s have that energy too, so a level just beyond another method's edge (a negative depth) can be inside a free sheet's gap. The screened hybrid's depths can be a few tenths of an eV too large, as its gap is mostly wider than G₀W₀'s and lacks spin–orbit coupling. A substrate or a dielectric would narrow the gap, and make donors and acceptors shallower. A carrier spreads over the cell if its mean weight on the outer half of the atoms is over 60% of that on all. A charge that is only such a carrier isn't counted, and a method that doesn't hold a charge has no value for its levels. A defect that is positive at mid-gap acts as a donor, and one that is negative as an acceptor, while a neutral one may still be a deep trap. There two charges are given where a level lies within 0.1 eV, and a neutral defect's spread carrier counts as given up. The screening length is 2π times the in-plane polarisability. One-electron levels are Kohn–Sham eigenvalues above that method's valence band, aligned by the far atoms with no charge correction. They're among the ten bands on either side of the last filled one, less those that spread over the cell. Without spin or spin–orbit coupling each holds two electrons. HSE06's solid reservoirs have r²SCAN+rVV10's cells, which are scaled to its own minimum unless they hold layers, chains or molecules. In a limit that is rich in one of the host's elements, the monolayer sets the other's, and no further compound is considered. A method in which the monolayer is unstable against its elements has no such limits. Heights count from the bent sheet, and nearest atoms are in Å from the defect's middle, with z along the normal. Moments are Hirshfeld's. A small v is a vacancy.", "notes": ["HSE06 suits metals poorly, so its formation energies that rest on metallic Re are less sure, though the levels don't rest on that. In HSE06, r²SCAN+rVV10 and rev-vdW-DF2 that metal has a cohesion of about 6.8, 8.0 and 8.1 eV an atom.", "In HSE06 and r²SCAN+rVV10 neutral Re_ad is metastable, since the same atoms are lower as another defect, which is described at the end. No barrier between them was calculated, and no other neutral value is of that form.", "In r²SCAN+rVV10 the level to the charge +2 lies well inside the valence band, and isn't listed.", "In r²SCAN+rVV10 the level to the charge -2 lies well inside the conduction band, and isn't listed."], "host_values": {"lattice_constants_Å": {"HSE06": [3.287], "r²SCAN+rVV10": [3.299], "rev-vdW-DF2": [3.304]}, "bonds_in_HSE06_Å": {"W–Se": [2.52]}, "band_gap_eV": {"HSE06": 2.08, "screened hybrid": 2.58, "r²SCAN+rVV10": 1.7, "rev-vdW-DF2": 1.6, "r²SCAN+rVV10 with spin–orbit coupling": 1.41, "G₀W₀ from r²SCAN, on HSE06's structure": 2.35}, "valence_band_from_the_vacuum_eV": {"HSE06": -5.47, "screened hybrid": -5.77, "r²SCAN+rVV10": -5.34, "rev-vdW-DF2": -5.31, "r²SCAN+rVV10 with spin–orbit coupling": -5.09}, "static_screening_length_in_r²SCAN+rVV10_Å": 44.1, "formation_energy_eV_per_formula_unit": {"HSE06": -1.94, "r²SCAN+rVV10": -1.62, "rev-vdW-DF2": -1.48}}, "formation_energy_when_neutral_eV": {"caution": "Some of these results are doubtful; see the notes after them.", "from hcp Re": {"HSE06": 6.09, "r²SCAN+rVV10": 6.1, "rev-vdW-DF2": 5.85}, "notes_on_the_results": {"caution": ["At the charge 0 the same atoms were 1.5 eV lower as another defect, in HSE06, which isn't counted."]}}, "energy_released_as_the_free_neutral_atom_joins_the_sheet_eV": {"HSE06": 0.74, "r²SCAN+rVV10": 1.86, "rev-vdW-DF2": 2.23}, "charge_with_the_Fermi_level_at_mid_gap": {"HSE06": "0", "screened hybrid": "0", "r²SCAN+rVV10": "0", "rev-vdW-DF2": "0"}, "charges_stable_within_the_gap": {"HSE06": [1, 0, -1], "screened hybrid": [1, 0, -1]}, "charge_transition_levels": [{"transition": "(+1/0)", "caution": "Some of these results are doubtful; see the notes after them.", "from_the_vacuum_eV": {"HSE06": -5.02, "screened hybrid": -5.04, "r²SCAN+rVV10": -5.05, "rev-vdW-DF2": -5.07, "r²SCAN+rVV10 with spin–orbit coupling": -5.02}, "above_the_valence_band_eV": {"HSE06": 0.45, "screened hybrid": 0.72, "r²SCAN+rVV10": 0.29, "rev-vdW-DF2": 0.25, "r²SCAN+rVV10 with spin–orbit coupling": 0.07}, "below_the_conduction_band_eV": {"HSE06": 1.62, "screened hybrid": 1.85, "r²SCAN+rVV10": 1.41, "rev-vdW-DF2": 1.35, "r²SCAN+rVV10 with spin–orbit coupling": 1.34}, "notes_on_the_results": {"caution": ["At the charge +1 the same atoms were 1.7 eV lower as another defect, in r²SCAN+rVV10's rough search, which isn't counted. At the charge 0 the same atoms were 1.5 eV lower as another defect, in HSE06, which isn't counted."]}}, {"transition": "(0/-1)", "caution": "Some of these results are doubtful; see the notes after them.", "from_the_vacuum_eV": {"HSE06": -4.22, "screened hybrid": -4.23, "r²SCAN+rVV10": -4.27, "rev-vdW-DF2": -4.33, "r²SCAN+rVV10 with spin–orbit coupling": -4.24}, "above_the_valence_band_eV": {"HSE06": 1.25, "screened hybrid": 1.53, "r²SCAN+rVV10": 1.07, "rev-vdW-DF2": 0.98, "r²SCAN+rVV10 with spin–orbit coupling": 0.85}, "below_the_conduction_band_eV": {"HSE06": 0.82, "screened hybrid": 1.04, "r²SCAN+rVV10": 0.63, "rev-vdW-DF2": 0.62, "r²SCAN+rVV10 with spin–orbit coupling": 0.56}, "notes_on_the_results": {"caution": ["At the charge 0 the same atoms were 1.5 eV lower as another defect, in HSE06, which isn't counted. At the charge -1 the same atoms were 0.9 eV lower as another defect, in r²SCAN+rVV10's rough search, which isn't counted."]}}], "agreement_of_the_methods": "HSE06, r²SCAN+rVV10 and rev-vdW-DF2 agree on the sign of the formation energy from the elements, and span 0.25 eV, or 4% of the largest. HSE06, screened hybrid, r²SCAN+rVV10 and rev-vdW-DF2 agree on its charge at mid-gap. From the vacuum, the 4 functionals' (+1/0) levels span 0.05 eV, or 2% of HSE06's gap. From the vacuum, the 4 functionals' (0/-1) levels span 0.11 eV, or 5% of HSE06's gap.", "states": [{"charge": 1, "method": "HSE06", "net_spin_μB": 0, "structure": "One Re lies 1.57 Å from the sheet's middle plane, in a hollow, with 3 W at 2.30 and 2.89 (×2) Å and 4 Se at 2.37 (×2), 2.59 and 2.68 Å. Of the host's atoms, these have drawn apart: Se–W from 2.52 to 3.61 Å (×2). The sheet bends by 0.2 Å across the cell.", "Bader_charges_e": ["Re +0.24"], "one_electron_levels_in_the_gap_eV": {"HSE06": ["1.09: empty, 46% on W, 31% on Se, 23% on Re", "1.46: empty, 50% on W, 29% on Se, 21% on Re", "1.90: empty, 65% on W, 31% on Se"], "r²SCAN+rVV10 with spin–orbit coupling": ["0.49 (×2): empty", "0.88 (×2): empty", "1.24 (×2): empty"]}, "charge_correction_eV": 0.76, "nearest_atoms": ["Re 0.00 0.00 1.61", "W 0.00 1.13 -0.39", "Se -2.32 -0.04 2.12", "Se 2.32 -0.04 2.12", "Se 0.00 -2.57 1.93", "Se 0.00 2.68 1.60", "W -1.87 -1.75 0.27", "W 1.87 -1.75 0.27", "Se -1.80 0.02 -1.63", "Se 1.80 0.02 -1.63", "W 3.41 1.04 0.05", "W -3.41 1.04 0.05", "Se 0.00 -2.57 -1.32"], "next_states_found": [{"higher_by_eV": {"HSE06": 0.25}, "net_spin_μB": 2, "structure": "One Re lies 1.65 Å from the sheet's middle plane, in a hollow, with 3 W at 2.30 and 2.96 (×2) Å and 4 Se at 2.35 (×2), 2.66 and 2.68 Å. Of the host's atoms, these have drawn apart: Se–W from 2.52 to 3.61 Å and Se–W from 2.52 to 3.62 Å."}]}, {"charge": 0, "method": "HSE06", "net_spin_μB": 1, "structure": "One Re lies 1.46 Å from the sheet's middle plane, in a hollow, with 3 W at 2.26 and 2.86 (×2) Å and 4 Se at 2.38 (×2), 2.65 and 2.72 Å. Of the host's atoms, these have drawn apart: Se–W from 2.52 to 3.65 Å (×2). The sheet bends by 0.2 Å across the cell.", "largest_moments_μB": ["W 0.26", "W 0.26", "Re 0.23"], "Bader_charges_e": ["Re +0.24"], "one_electron_levels_in_the_gap_eV": {"HSE06": ["0.10: up, filled, 47% on W, 40% on Se, 13% on Re", "0.51: up, filled, 48% on W, 33% on Se, 19% on Re", "1.62: up, empty, 50% on W, 29% on Se, 21% on Re", "0.17: down, filled, 41% on Se, 41% on W, 18% on Re", "1.30: down, empty, 50% on W, 34% on Se, 16% on Re", "1.77: down, empty, 49% on W, 30% on Se, 22% on Re"], "r²SCAN+rVV10 with spin–orbit coupling": ["0.01: filled", "0.34: filled", "0.68: empty", "1.03: empty", "1.13: empty"]}, "nearest_atoms": ["Re 0.00 0.00 1.49", "W 0.00 1.22 -0.42", "Se -2.29 -0.05 2.12", "Se 2.29 -0.05 2.12", "Se 0.00 -2.62 1.89", "Se 0.00 2.72 1.59", "W 1.88 -1.78 0.27", "W -1.88 -1.78 0.27", "Se -1.79 0.01 -1.63", "Se 1.78 0.01 -1.63", "Se 0.00 -2.59 -1.33", "W 3.40 1.03 0.05", "W -3.40 1.03 0.05"], "next_states_found": [{"higher_by_eV": {"HSE06": 0.43}, "net_spin_μB": 3, "structure": "One Re lies 0.05 Å beyond the sheet's outer plane of atoms, in a hollow, with 3 W at 2.31 and 2.94 (×2) Å and 4 Se at 2.35 (×2), 2.62 and 2.97 Å. Of the host's atoms, these have drawn apart: Se–W from 2.52 to 3.54 Å (×2)."}]}, {"charge": -1, "method": "HSE06", "net_spin_μB": 0, "structure": "One Re lies 1.29 Å from the sheet's middle plane, in a hollow, with 3 W at 2.22 and 2.78 (×2) Å and 4 Se at 2.38 (×2), 2.73 and 2.94 Å. Of the host's atoms, these have drawn apart: Se–W from 2.52 to 3.66 Å (×2). The sheet bends by 0.2 Å across the cell.", "Bader_charges_e": ["Re +0.25"], "one_electron_levels_in_the_gap_eV": {"HSE06": ["0.26: filled, 47% on W, 40% on Se, 13% on Re", "0.55: filled, 50% on W, 37% on Se, 13% on Re", "1.84: empty, 45% on W, 29% on Re, 27% on Se"], "r²SCAN+rVV10 with spin–orbit coupling": ["0.10 (×2): filled", "0.39 (×2): filled", "1.22 (×2): empty"]}, "charge_correction_eV": 0.75, "nearest_atoms": ["Re 0.00 0.00 1.34", "W 0.00 1.39 -0.39", "Se -2.25 -0.01 2.14", "Se 2.25 -0.01 2.14", "Se 0.00 -2.67 1.89", "W -1.86 -1.78 0.29", "W 1.86 -1.78 0.29", "Se 0.00 2.93 1.58", "Se -1.75 0.05 -1.56", "Se 1.75 0.05 -1.56", "Se 0.00 -2.58 -1.32", "W 3.38 1.07 0.07", "W -3.38 1.07 0.07"], "next_states_found": [{"higher_by_eV": {"HSE06": 0.87}, "net_spin_μB": 0, "structure": "One Re lies 1.53 Å from the sheet's middle plane, in line with a site of W along the normal, with 7 W at 2.26, 3.66 (×2), 3.69 (×2) and 3.71 (×2) Å and 3 Se at 2.33 and 2.35 (×2) Å. Of the host's atoms, these have drawn together: Se–W from 4.14 to 3.19 Å and W–W from 3.29 to 2.91 Å (×2). Of the host's atoms, these have drawn apart: Se–W from 2.52 to 3.37 Å (×2) and Se–W from 2.52 to 3.79 Å."}, {"higher_by_eV": {"HSE06": 1.11}, "net_spin_μB": 0, "structure": "One Re lies 0.03 Å beyond the sheet's outer plane of atoms, in line with a site of W along the normal, with 7 W at 2.26, 3.58 (×2) and 3.70 (×4) Å and 3 Se at 2.33 and 2.35 (×2) Å. Of the host's atoms, these have drawn together: W–W from 3.29 to 2.93 Å. Of the host's atoms, these have drawn apart: Se–W from 2.52 to 3.39 Å and Se–W from 2.52 to 3.55 Å (×2)."}]}], "lowest_neutral_shapes_of_the_search": [{"method": "r²SCAN+rVV10, roughly, in the small cell", "above_the_lowest_eV": 0.0, "net_spin_μB": 3, "structure": "One Re lies 0.03 Å beyond the sheet's outer plane of atoms, in a hollow, with 3 W at 2.32 and 2.93 (×2) Å and 4 Se at 2.34 (×2), 2.62 and 2.95 Å. Of the host's atoms, these have drawn apart: Se–W from 2.53 to 3.56 Å (×2)."}, {"method": "r²SCAN+rVV10, roughly, in the small cell", "above_the_lowest_eV": 0.52, "net_spin_μB": 3, "structure": "One Re lies 0.97 Å beyond the sheet's outer plane of atoms, in line with a site of W along the normal, with 3 Se at 2.32, 2.38 and 2.41 Å and 1 W at 2.63 Å. Of the host's atoms, these have drawn apart: Se–W from 2.53 to 3.21 Å."}, {"method": "r²SCAN+rVV10, roughly, in the small cell", "above_the_lowest_eV": 0.53, "net_spin_μB": 3, "structure": "One Re lies 1.07 Å beyond the sheet's outer plane of atoms, in line with a site of W along the normal, with 3 Se at 2.34 (×2) and 2.40 Å and 1 W at 2.68 Å."}, {"method": "r²SCAN+rVV10, roughly, in the small cell", "above_the_lowest_eV": 0.59, "net_spin_μB": 5, "structure": "One Re lies 1.54 Å beyond the sheet's outer plane of atoms, in line with a site of W along the normal, with 3 Se at 2.46 (×2) and 2.52 Å and 1 W at 3.16 Å."}], "the_same_neutral_atoms_as_another_defect": {"lower_by_eV": {"HSE06": 1.5, "r²SCAN+rVV10": 1.62}, "method": "HSE06", "net_spin_μB": 1, "structure": "One Se lies 1.94 Å outwards from a site of Se, with 1 Re at 2.25 Å. From it, that site's other neighbours are 3 W at 4.09 and 4.24 (×2) Å. One Re lies 0.30 Å inwards and 0.21 Å sideways from a site of Se, with 4 Se at 2.25, 2.83 and 3.15 (×2) Å and 3 W at 2.50 (×2) and 2.57 Å."}, "run_times": ["r²SCAN+rVV10 single point in our DFT code (48 atoms): 18 s on 4 vCPUs (AMD EPYC).", "r²SCAN+rVV10 rough relaxations of the search, up to eight in turn, in our DFT code, 28 runs (49 atoms): 96 to 5,924 s each on 4 vCPUs (AMD EPYC 9755).", "relaxations with a learned potential, and not DFT (49 atoms): 5 s on one shared H100.", "relaxations with the learned potential PET-MAD, and not DFT (49 atoms): 116 s on 16 vCPUs (AMD EPYC).", "r²SCAN+rVV10 single point in our DFT code, 5 runs (108 to 109 atoms): 36 to 197 s each on 16 vCPUs (AMD EPYC, AMD EPYC 9755, Intel Xeon 6975P-C, Intel Xeon Platinum 8488C).", "r²SCAN+rVV10 relaxation in our DFT code, 16 runs (109 atoms): 130 to 383 s each on 16 vCPUs (AMD EPYC 9755, Intel Xeon 6975P-C, Intel Xeon Platinum 8488C).", "HSE06 single point in our DFT code (108 atoms): 14 s on one H200.", "HSE06 relaxation in our DFT code, 12 runs (109 atoms): 15 to 60 s each on one H100.", "r²SCAN+rVV10 search for a lower electronic state in our DFT code, 4 runs (109 atoms): 410 to 794 s each on 16 vCPUs (AMD EPYC 9755, Intel Xeon 6975P-C, Intel Xeon Platinum 8488C).", "HSE06 search for a lower electronic state in our DFT code, 4 runs (109 atoms): 47 to 73 s each on one H100.", "screened hybrid single point in our DFT code (108 atoms): 24 s on one H100.", "screened hybrid single point with a search for a lower electronic state in our DFT code, 3 runs (109 atoms): 48 to 124 s each on one H100.", "rev-vdW-DF2 single point in our DFT code (108 atoms): 27 s on 16 vCPUs (AMD EPYC).", "rev-vdW-DF2 relaxation with a search for a lower electronic state in our DFT code, 3 runs (109 atoms): 84 to 349 s each on 16 vCPUs (AMD EPYC 9755, Intel Xeon 6975P-C).", "r²SCAN+rVV10 spin–orbit single point in our DFT code (108 atoms): 14 s on one H100.", "r²SCAN+rVV10 spin–orbit single point with a search for a lower electronic state in our DFT code, 3 runs (109 atoms): 25 to 44 s each on one H100."]}